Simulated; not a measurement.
{"subject": "GaN with Hf on 6.25% of the Ga sites (2.7×10²¹ cm⁻³)", "series": ["Dopants on 6.25% of the Ga sites of GaN (2.7×10²¹ cm⁻³)", "Hf on Ga in GaN"], "host": {"name": "GaN", "space_group": "P6_3mc", "conventional_vectors_ang": {"a": [1.592, 2.757, 0.0], "b": [1.592, -2.757, 0.0], "c": [0.0, 0.0, -5.184]}, "about": "Its lattice was relaxed beforehand in our DFT code, with r²SCAN.", "conduction_edge_at": "Γ", "valence_edge_at": "Γ"}, "cell": {"about": "One neutral dopant in a periodic cell with the undoped lattice, so the dopants form an ordered array, all of them substitutional, with no pairs, clusters or compensating defects. It doesn't show whether so much can be dissolved, or how much of it would be active in a real sample. In particular, one neutral dopant can't form a negative DX centre by taking another's electron.", "formula": "Ga15N16Hf", "nearest_dopants_apart_ang": 6.4, "vectors_ang": [[3.184, -5.515, 0.0], [-3.184, -5.515, 0.0], [0.0, 0.0, -10.369]]}, "structure": {"method": "r²SCAN in VASP 6.6.1 (our patched build), on a k-mesh of 4×4×4, shifted off Γ, with our own optimiser. PBEsol first relaxed 6 starts with no symmetry in a cell of 72 atoms: the dopant on its site, with its neighbours moved out or in, with a bond broken in either of two ways, and shaken. r²SCAN then relaxed the lowest few there, each with the symmetry that it nearly had, and the best once more with no symmetry and a bond stretched. The lowest, and up to three others that might be lower at this concentration, were then relaxed in this cell. A form with less symmetry is taken only if it's lower by about 0.03 eV. In r²SCAN, a dopant whose valence differs from the replaced atom's began with a moment, and unless one is given lost it, or was lower without it. A hybrid's own relaxation, which wasn't run, might trap a carrier that this leaves free.", "site": "Ga site, beside 4 N", "point_group": "3m", "keeps_the_site's_symmetry": true, "dopant's_move_ang": 0.02, "bonds_ang": ["N 2.019", "N 2.019", "N 2.019", "N 2.027"], "the_replaced_atom's_bonds_ang": ["N 1.946", "N 1.946", "N 1.946", "N 1.954"], "atoms_near_the_dopant_ang": ["Hf 0.000 0.000 0.000", "N 0.000 1.907 -0.665", "N -1.651 -0.953 -0.665", "N 1.651 -0.953 -0.665", "N 0.000 0.000 2.027", "N 0.000 0.000 -3.182"]}, "lattice_strain": {"method": "r²SCAN in VASP 6.6.1 (our patched build): the doped cell's stress, less the undoped cell's and corrected for the plane waves' cutoff and the forces left on its atoms, over the host's stiffness. This is the strain that would free the cell, to first order, averaged over the dopant's orientations. It includes the free carriers' own effect. The bands below are at the undoped lattice, and the gap's further change is the undoped host's under this strain, in r²SCAN.", "known_error": "Against measured lattices, for 17 dopants in Si, Ge, diamond, GaAs, GaSb and two oxides, the median error in the strain over the dopants' density was 0.25 Å³, or 9%, with every sign right, which passed our check. In those oxides, Nb's in SrTiO₃ was 1% too large, and Sn's in In₂O₃ 37% too small. It has no layered host.", "mean_linear_strain_percent": 1.055, "by_axis_percent": {"across c": 1.074, "along c": 1.016}, "linear_strain_over_the_dopants'_density_ang3": 3.84, "gap's_further_change_eV": -0.216}, "bands": {"method": "Each method is a self-consistent run in VASP 6.6.1 (our patched build) on the structure above, with a Gaussian smearing of 0.08 eV and no spin–orbit coupling. Our own script unfolds its orbitals by projecting them on the host's Bloch states. A doped cell's band edge is where most of the weight of the host's edge state has gone, so the dopant's own states may lie in the gap beyond it. Where the dopant splits degenerate states, an edge or valley is the mean of those that fold onto one k-point of the cell. Changes are from the same cell with no dopant, and an edge's own shift is against the mean potential at the cores of the host's atoms beyond the dopant's neighbours. A share on an atom is that of the weight within all the atoms' spheres. Carriers count as free where over half of their orbital (or 35%, if that gives a whole number of them) lies on the host's few states nearest the edge, or nearly all on its nearest dozen, and the edge itself holds some. Two filled orbitals that share one such state evenly count as one. The plane waves reach 430 eV, with the PAW files Ga_d_GW, Hf_pv and N_GW. The undoped host's Fermi surface for that many carriers comes from fine k-meshes of its primitive cell, in the same method, at 0 K, and gives the rigid bands' values. The unfolded band's shift and slope at one pair of k-points then give the values with the dopant, and those with the same carriers in a uniform background in its place. Those points lie away from the array's Bragg planes, on HSE06's surface for the nearest of 0.5, 1, 2 or 3 carriers in the cell. An ordered array also slows an orbital just by mixing in the host's states that it folds nearby, as a random alloy wouldn't. So the slope is divided by that which the same mixture of up to 14 of the nearest would have in the rigid bands. The Fermi level and the edges keep the array's repulsion between those states, except among nearly level ones, whose mean is taken. The optical mass is ne²/ε₀ωp², with ωp unscreened, so a measured plasma edge lies lower by about √ε∞. It has no enhancement by phonons. None of these functionals has the carriers' dynamical screening, which narrows a real doped crystal's gap, and only the hybrid has part of their exchange. The absorption edge is the lowest vertical transition that the carriers don't block, whether or not it's allowed, with no excitons or band tails. The band that holds no carriers is taken to shift as its edge does. The array folds host states near the conduction edge onto each other, and the dopant's self-consistent potential mixes them. The scattering potential is the root-mean-square matrix element between those that first become nearly level, about 1.21 eV from the edge and 0.61 Å⁻¹ apart, times the cell's volume. Where a second band is nearly level at the same wavevector, the mean includes the element with it too, which may be zero by symmetry. In the Born approximation the rate of scattering between them goes as its square. It isn't a mobility, and says nothing of scattering between other states. It's left out where the dopant mixes them strongly with further levels. Levels are from the doped cell's valence edge, and their ranges are over the k-points that were run. The dopant's own are the states with over a quarter of their weight on it, within the energies that were looked at.", "known_error": "The masses missed our check against measured plasma energies: for 10 pairs of host and dopant, HSE06's median error was 32%, and the meta-GGAs' 19 to 34%. In HSE06, Mo in In₂O₃ got no mass, and counts as a miss. P in Ge was within 1%, Sn in In₂O₃ about 10% too light, C in GaAs 45% too heavy, and Nb in SrTiO₃ 65% too light. Two labs' masses for Al in ZnO themselves differ by a factor of 1.8. The rise of the absorption edge, or of the Fermi level over the valence edge, missed our check: for 10 donors in oxides and GaN, HSE06's was always above the measured one, by a median of 0.24 eV, or 82%, and the meta-GGAs' by 0.23 to 0.29 eV. It had the right order in 39 of the 41 pairs of one lab's samples that differ by over 0.05 eV. The gap's narrowing by carriers missed our check: for Si in β-Ga₂O₃ and Zn in GaAs, HSE06 gave only about 12% of that inferred from measurements, and the meta-GGAs about 5%. In our tests on F in ZnO and Al in Si, a cutoff of 620 eV with finer grids moved the meta-GGAs' change of gap, Fermi level and mass by at most 1%. For Al in 54 atoms of Si, a finer k-mesh moved HSE06's by 3%, 1% and under 1%. The array's shape matters. For 147 dopants in two shapes of cell, scaled to one concentration, r²SCAN's change of gap differed by a median of 0.012 eV (28% of it), and for one in ten by over 0.04 eV, or more than its own size. Between two shapes of cell, for 120 donors and acceptors in r²SCAN, the dopant's effect on the Fermi level differed by a median of 0.006 eV (2% of its depth), and for one in ten by over 0.04 eV (9%). Its effect on the mass differed by under 4% of the mass for nine in ten.", "HSE06, a screened hybrid": {"k_mesh": "3×3×3, through Γ", "spin": "It was run without spin.", "outcome": "Each dopant gives 1 free electron to the host's conduction band, or 2.7×10²¹ cm⁻³.", "undoped_gap_eV": 3.199, "gap_change_eV": -0.154, "conduction_edge": {"shift_eV": -0.287, "weight_kept_percent": 97, "on_the_dopant_percent": 1.3}, "valence_edge": {"shift_eV": -0.133, "weight_kept_percent": 83, "on_the_dopant_percent": 0.5}, "free_electrons": {"with_the_dopant": {"fermi_level_above_the_conduction_edge_eV": 1.889, "fermi_level_above_the_valence_edge_eV": 4.934, "absorption_edge's_rise_eV": 2.071, "optical_mass_in_electron_masses": 0.669, "unscreened_plasma_energy_eV": 2.38}, "undoped_in_a_uniform_background": {"gap_change_eV": -0.26, "fermi_level_above_the_conduction_edge_eV": 1.992, "absorption_edge's_rise_eV": 2.067, "optical_mass_in_electron_masses": 0.59, "unscreened_plasma_energy_eV": 2.53}, "undoped_with_rigid_bands": {"fermi_level_above_the_conduction_edge_eV": 1.897, "absorption_edge's_rise_eV": 2.232, "optical_mass_in_electron_masses": 0.613, "optical_mass_by_axis": {"across c": 0.639, "along c": 0.567}, "unscreened_plasma_energy_eV": 2.49, "states_at_the_fermi_level_per_eV_cm3": 3.6e+21}}, "band_at_the_fermi_surface": {"slope_over_the_undoped_band's": 0.92, "with_only_the_seven_nearest_put_down_to_the_array": 0.83, "with_the_array's_own_slowing": 0.8, "weight_kept_percent": 64, "on_the_dopant_percent": 14.0, "mostly_in_its_shell": "d", "on_the_replaced_atom_when_undoped_percent": 2.1}, "scattering_potential_for_electrons_eV_ang3": 42.0, "dopant's_own_levels": [{"shell": "d", "lies": "in the conduction band", "mean_eV": 5.22, "range_eV": [5.03, 5.52], "filled_percent": 0, "on_the_dopant_percent": 52}, {"shell": "d", "lies": "in the conduction band", "mean_eV": 5.4, "range_eV": [5.03, 5.57], "filled_percent": 0, "on_the_dopant_percent": 48}, {"shell": "d", "lies": "in the conduction band", "mean_eV": 6.07, "range_eV": [5.9, 6.39], "filled_percent": 0, "on_the_dopant_percent": 52}], "energies_looked_at_eV": [-1.1, 6.5], "notes": ["The dopant's effect on the Fermi level's depth is uncertain. Against the uniform background it's -0.10 eV by the sampled k-points, but -0.14 eV by the two cells' own k-meshes, of a depth of 1.89 eV.", "The mass with the dopant is rough, and may change much with the cell, since the band keeps only 64% of its weight at the sampled k-points."]}, "r²SCAN, a meta-GGA": {"k_mesh": "6×6×6, shifted off Γ", "spin": "It was run without spin.", "outcome": "Each dopant gives 1 free electron to the host's conduction band, or 2.7×10²¹ cm⁻³.", "undoped_gap_eV": 2.327, "gap_change_eV": 0.054, "conduction_edge": {"shift_eV": -0.066, "weight_kept_percent": 97, "on_the_dopant_percent": 1.2}, "valence_edge": {"shift_eV": -0.12, "weight_kept_percent": 82, "on_the_dopant_percent": 0.5}, "free_electrons": {"with_the_dopant": {"fermi_level_above_the_conduction_edge_eV": 1.792, "fermi_level_above_the_valence_edge_eV": 4.174, "absorption_edge's_rise_eV": 2.168, "optical_mass_in_electron_masses": 0.743, "unscreened_plasma_energy_eV": 2.26}, "undoped_in_a_uniform_background": {"gap_change_eV": -0.053, "fermi_level_above_the_conduction_edge_eV": 1.897, "absorption_edge's_rise_eV": 2.165, "optical_mass_in_electron_masses": 0.637, "unscreened_plasma_energy_eV": 2.44}, "undoped_with_rigid_bands": {"fermi_level_above_the_conduction_edge_eV": 1.883, "absorption_edge's_rise_eV": 2.205, "optical_mass_in_electron_masses": 0.638, "optical_mass_by_axis": {"across c": 0.663, "along c": 0.593}, "unscreened_plasma_energy_eV": 2.44, "states_at_the_fermi_level_per_eV_cm3": 3.7e+21}, "rigid_bands'_change_with_spin_orbit_coupling": {"fermi_level's_depth_eV": -0.001, "optical_mass_percent": 0}}, "band_at_the_fermi_surface": {"slope_over_the_undoped_band's": 0.86, "with_only_the_seven_nearest_put_down_to_the_array": 0.76, "with_the_array's_own_slowing": 0.74, "weight_kept_percent": 58, "on_the_dopant_percent": 17.0, "mostly_in_its_shell": "d", "on_the_replaced_atom_when_undoped_percent": 2.2}, "scattering_potential_for_electrons_eV_ang3": 27.0, "dopant's_own_levels": [{"shell": "d", "lies": "in the conduction band", "mean_eV": 4.4, "range_eV": [4.17, 4.73], "filled_percent": 0, "on_the_dopant_percent": 51}, {"shell": "d", "lies": "in the conduction band", "mean_eV": 4.89, "range_eV": [4.23, 5.56], "filled_percent": 0, "on_the_dopant_percent": 45}], "energies_looked_at_eV": [-1.1, 5.9], "notes": ["The dopant's effect on the Fermi level's depth is uncertain. Against the uniform background it's -0.10 eV by the sampled k-points, but -0.15 eV by the two cells' own k-meshes, of a depth of 1.79 eV.", "The mass with the dopant is rough, and may change much with the cell, since the band keeps only 58% of its weight at the sampled k-points."]}, "TASK, a meta-GGA made for band gaps": {"k_mesh": "6×6×6, shifted off Γ", "spin": "It was run without spin.", "outcome": "Each dopant gives 1 free electron to the host's conduction band, or 2.7×10²¹ cm⁻³.", "undoped_gap_eV": 2.987, "gap_change_eV": 0.008, "conduction_edge": {"shift_eV": -0.119, "weight_kept_percent": 97, "on_the_dopant_percent": 1.1}, "valence_edge": {"shift_eV": -0.126, "weight_kept_percent": 82, "on_the_dopant_percent": 0.5}, "free_electrons": {"with_the_dopant": {"fermi_level_above_the_conduction_edge_eV": 1.824, "fermi_level_above_the_valence_edge_eV": 4.818, "absorption_edge's_rise_eV": 2.159, "optical_mass_in_electron_masses": 0.688, "unscreened_plasma_energy_eV": 2.35}, "undoped_in_a_uniform_background": {"gap_change_eV": -0.101, "fermi_level_above_the_conduction_edge_eV": 1.92, "absorption_edge's_rise_eV": 2.146, "optical_mass_in_electron_masses": 0.6, "unscreened_plasma_energy_eV": 2.51}, "undoped_with_rigid_bands": {"fermi_level_above_the_conduction_edge_eV": 1.897, "absorption_edge's_rise_eV": 2.225, "optical_mass_in_electron_masses": 0.603, "optical_mass_by_axis": {"across c": 0.629, "along c": 0.556}, "unscreened_plasma_energy_eV": 2.51, "states_at_the_fermi_level_per_eV_cm3": 3.5e+21}}, "band_at_the_fermi_surface": {"slope_over_the_undoped_band's": 0.88, "with_only_the_seven_nearest_put_down_to_the_array": 0.79, "with_the_array's_own_slowing": 0.77, "weight_kept_percent": 61, "on_the_dopant_percent": 15.0, "mostly_in_its_shell": "d", "on_the_replaced_atom_when_undoped_percent": 2.3}, "scattering_potential_for_electrons_eV_ang3": 32.0, "dopant's_own_levels": [{"shell": "d", "lies": "in the conduction band", "mean_eV": 5.04, "range_eV": [4.82, 5.39], "filled_percent": 0, "on_the_dopant_percent": 54}, {"shell": "d", "lies": "in the conduction band", "mean_eV": 5.6, "range_eV": [4.88, 6.9], "filled_percent": 0, "on_the_dopant_percent": 46}], "energies_looked_at_eV": [-1.2, 6.5], "notes": ["The dopant's effect on the Fermi level's depth is uncertain. Against the uniform background it's -0.10 eV by the sampled k-points, but -0.15 eV by the two cells' own k-meshes, of a depth of 1.82 eV.", "The mass with the dopant is rough, and may change much with the cell, since the band keeps only 61% of its weight at the sampled k-points."]}, "LAK, a meta-GGA made for gaps and bonding": {"k_mesh": "6×6×6, shifted off Γ", "spin": "It was run without spin.", "outcome": "Each dopant gives 1 free electron to the host's conduction band, or 2.7×10²¹ cm⁻³.", "undoped_gap_eV": 2.704, "gap_change_eV": 0.045, "conduction_edge": {"shift_eV": -0.074, "weight_kept_percent": 97, "on_the_dopant_percent": 1.3}, "valence_edge": {"shift_eV": -0.119, "weight_kept_percent": 82, "on_the_dopant_percent": 0.5}, "free_electrons": {"with_the_dopant": {"fermi_level_above_the_conduction_edge_eV": 1.761, "fermi_level_above_the_valence_edge_eV": 4.51, "absorption_edge's_rise_eV": 2.124, "optical_mass_in_electron_masses": 0.747, "unscreened_plasma_energy_eV": 2.25}, "undoped_in_a_uniform_background": {"gap_change_eV": -0.051, "fermi_level_above_the_conduction_edge_eV": 1.865, "absorption_edge's_rise_eV": 2.131, "optical_mass_in_electron_masses": 0.624, "unscreened_plasma_energy_eV": 2.46}, "undoped_with_rigid_bands": {"fermi_level_above_the_conduction_edge_eV": 1.853, "absorption_edge's_rise_eV": 2.171, "optical_mass_in_electron_masses": 0.625, "optical_mass_by_axis": {"across c": 0.649, "along c": 0.583}, "unscreened_plasma_energy_eV": 2.46, "states_at_the_fermi_level_per_eV_cm3": 3.6e+21}}, "band_at_the_fermi_surface": {"slope_over_the_undoped_band's": 0.84, "with_only_the_seven_nearest_put_down_to_the_array": 0.74, "with_the_array's_own_slowing": 0.72, "weight_kept_percent": 54, "on_the_dopant_percent": 19.0, "mostly_in_its_shell": "d", "on_the_replaced_atom_when_undoped_percent": 2.3}, "scattering_potential_for_electrons_eV_ang3": 30.0, "dopant's_own_levels": [{"shell": "d", "lies": "in the conduction band", "mean_eV": 4.72, "range_eV": [4.51, 5.04], "filled_percent": 0, "on_the_dopant_percent": 55}, {"shell": "d", "lies": "in the conduction band", "mean_eV": 5.21, "range_eV": [4.57, 5.95], "filled_percent": 0, "on_the_dopant_percent": 47}], "energies_looked_at_eV": [-1.1, 6.2], "notes": ["The dopant's effect on the Fermi level's depth is uncertain. Against the uniform background it's -0.10 eV by the sampled k-points, but -0.14 eV by the two cells' own k-meshes, of a depth of 1.76 eV.", "The mass with the dopant is rough, and may change much with the cell, since the band keeps only 54% of its weight at the sampled k-points."]}, "agreement": "The methods agree on the number of free carriers. At the undoped lattice the gap narrows in HSE06, and widens in r²SCAN and LAK, and changes by no more than 0.01 eV in TASK. Against the rigid bands', the optical mass rises in HSE06, r²SCAN, TASK and LAK."}, "run_times": ["PBEsol relaxation of a doped cell in VASP, 6 runs (72 atoms): 189 to 402 s each on 16 vCPUs (AMD EPYC, Intel Xeon).", "r²SCAN relaxation of a doped cell in VASP, 3 runs (72 atoms): 2,217 to 2,760 s each on 32 vCPUs (AMD EPYC, Intel Xeon).", "r²SCAN relaxation of a doped cell in VASP (32 atoms): 772 s on 16 vCPUs (Intel Xeon).", "r²SCAN bands of the doped cell in VASP (32 atoms): 413 s on 16 vCPUs (Intel Xeon).", "r²SCAN stress of the doped cell in VASP (32 atoms): 860 s on 16 vCPUs (AMD EPYC).", "r²SCAN stress of the undoped cell in VASP (32 atoms): 796 s on 16 vCPUs (AMD EPYC).", "r²SCAN bands of the undoped cell in VASP (32 atoms): 345 s on 16 vCPUs (AMD EPYC).", "r²SCAN bands of the undoped cell with carriers in a uniform background in VASP (32 atoms): 261 s on 16 vCPUs (AMD EPYC).", "TASK bands of the doped cell in VASP (32 atoms): 575 s on 16 vCPUs (AMD EPYC).", "TASK bands of the undoped cell in VASP (32 atoms): 553 s on 16 vCPUs (AMD EPYC).", "TASK bands of the undoped cell with carriers in a uniform background in VASP (32 atoms): 440 s on 16 vCPUs (AMD EPYC).", "LAK bands of the doped cell in VASP (32 atoms): 511 s on 16 vCPUs (AMD EPYC).", "LAK bands of the undoped cell in VASP (32 atoms): 384 s on 16 vCPUs (AMD EPYC).", "LAK bands of the undoped cell with carriers in a uniform background in VASP (32 atoms): 401 s on 16 vCPUs (AMD EPYC).", "HSE06 bands of the doped cell in VASP (32 atoms): 2,712 s on 32 vCPUs (AMD EPYC).", "HSE06 bands of the undoped cell in VASP (32 atoms): 2,737 s on 32 vCPUs (AMD EPYC).", "HSE06 bands of the undoped cell with carriers in a uniform background in VASP (32 atoms): 2,356 s on 32 vCPUs (AMD EPYC)."]}